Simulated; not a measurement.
{"material": "Cmcm V₂B₃(111) on Fm-3m CoSi₂(111)", "family": "joints between two conductors", "design": {"substrate": "CoSi2", "film": "V2B3", "fit": 1}, "method": "One abrupt interface between two stoichiometric slabs in vacuum, at 0 K, with the film strained to the substrate. Indices are on the axes of each space group's standard setting. Each crystal was relaxed beforehand in r²SCAN+rVV10 in VASP. The learned potential PET-MAD ranked its faces and endings, and with D3 chose the arrangement, and but for magnetic metals and some other magnets set the film's thinning and inner displacements and each slab's far face, which DFT holds as they are. r²SCAN+rVV10 in our DFT code (PAW, 480 eV, dipole correction) relaxed up to 6 Å on each side of the interface, and the same atoms of each slab alone, for up to three pairs of endings. The values are those of the pair with the highest work of separation less the cost of its two cuts, which is the potential's less what the bare slabs gain in DFT.", "check_against_measurements": {"summary": "The works were compared with published values for 30 pairs. The 6 pairs of solid elements, whose values rest on estimated surface energies, were 0.27 J/m² off (root mean square), but the 24 of a metal on a carbide, nitride or boride, mostly measured as liquid drops and then raised by 28% (the median by which the solid metals' calculated surface energies exceed their liquids' measured surface tensions), were 1.3 J/m² too high on average, and their differences hardly beat predicting none (1.15 against 1.26 J/m²). The work functions of 41 faces, nearly all of elements, were 0.31 eV off, and 0.11 eV too low on average. Works between other compounds, and the distance, are unchecked. About a fifth of the library was added after this comparison: most of its magnets, ordered alloys and semimetals, every crystal of over 24 atoms, and those with Pr, Nd or a noble gas.", "properties": {"work of separation": {"bar": "missed, with an error in a change of 1.18 J/m², against a bar of 0.45 and 1.44 for predicting no change", "least_change_taken_as_resolved": "1.45 J/m²"}, "contact potential": {"bar": "missed, with an error in a change of 0.41 eV, against a bar of 0.30 and 0.82 for predicting no change", "least_change_taken_as_resolved": "0.45 eV"}}}, "warnings": ["Nothing tests how far the two crystals would react in time, or whether this interface could be grown. Other faces, endings or oxygen contents can give very different values."], "substrate": {"formula": "CoSi2", "space_group": "Fm-3m", "lattice_lengths_A": [5.308, 5.308, 5.308], "face": "(111)", "cells_in_the_ending": 1, "outer_planes_before_relaxing": "Si, Co at 0.8 Å, Si at 1.5 Å", "on_the_relaxed_bare_face": "each element's outermost atom lies at a depth of 0.0 Å for Si and 0.7 Å for Co", "bare_work_function_eV": 5.22}, "film": {"formula": "V2B3", "space_group": "Cmcm", "lattice_lengths_A": [3.02, 18.328, 2.968], "face": "(111)", "cells_in_the_ending": 1, "outer_planes_before_relaxing": "VB₂, V₂B at 0.7 Å, B at 0.9 Å, VB₂ at 1.4 Å", "on_the_relaxed_bare_face": "each element's outermost atom lies at a depth of 0.0 Å for B and 0.2 Å for V", "note": "The lattice lengths are the unstrained crystal's, and the bare levels the strained film's.", "bare_work_function_eV": 4.78}, "fit": "3 cells of V₂B₃(111) on 10 of CoSi₂(111), with [11-2] along [2-31], in 122.0 Å² and 270 atoms; the film is strained by +2.4% and +1.7% in the plane and −0.4% along its normal", "values": {"work_of_separation_J_per_m2": 3.13, "shortest_distance_across_A": 1.98, "contact_potential_eV": -0.44}, "standard_errors": {"work_of_separation_J_per_m2": 0.02, "contact_potential_eV": 0.04, "shortest_distance_across_A": 0.03}, "definitions": {"work_of_separation_J_per_m2": "The energy to part the interface into two relaxed slabs, with the film still strained.", "shortest_distance_across_A": "The shortest distance between an atom of the substrate and one of the film.", "contact_potential_eV": "The film's work function less the substrate's, on the bare faces that join.", "standard_errors": "Rough allowances for tied endings, a field in a slab, charge in r²SCAN's bands or a semimetal's gap on the k-mesh. They aren't statistical, and leave out the method's own error."}, "search": ["the learned potential PET-MAD, with D3's dispersion, relaxed 48 placings of 3 pairs of endings, and has a work of separation of 3.30 J/m² for this one", "CoSi₂ ends, before relaxing and in one cell of its face, in Si, Co at 0.8 Å, Si at 1.5 Å", "V₂B₃ ends, before relaxing and in one cell of its face, in VB₂, V₂B at 0.7 Å, B at 0.9 Å, VB₂ at 1.4 Å"], "other_endings": ["in the same DFT with V₂B₃ ending in V₂B, B at 0.3 Å, VB₂ at 0.8 Å, VB₂ at 1.6 Å, which ranks 0.04 J/m² behind: contact potential −0.37 eV and work of separation 3.09 J/m², with a bare work function of 4.86 eV for V₂B₃ and B–Si nearest across (its joined cell's furthest atom, of Si, moved 0.87 Å)", "in the same DFT with V₂B₃ ending in VB₂, VB₂ at 0.9 Å, V₂B at 1.5 Å, B at 1.7 Å, which ranks 0.20 J/m² behind: contact potential −0.56 eV and work of separation 2.93 J/m², with a bare work function of 4.67 eV for V₂B₃ and B–Si nearest across (its joined cell's furthest atom, of Si, moved 1.16 Å)", "another pair of endings ties with the first, in this ranking or in the potential's alone, so its values could have come first"], "bonding": "shortest distance across 1.98 Å (B–Si, the film's atom first); contacts within 1.17 times their covalent radii and 0.7 Å of both atoms' shortest: B–Si 8.2 per nm² at 1.98–2.26 Å, B–Co 6.6 per nm² at 2.03–2.42 Å, V–Si 11.5 per nm² at 2.29–2.99 Å, V–Co 8.2 per nm² at 2.56–3.25 Å", "structure": {"cell_A": [[-1.877, 9.751, 0.0], [-11.26, -6.501, 0.0], [0.0, 0.0, 34.56]], "symbols": "Si Co Si Si Co Si Si Co Si Si Co Si Si Co Si Si Co Si Si Co Si Si Co Si Si Co Si Si Co Si Si Co Si Si Co Si Si Co Si Si Co Si Si Co Si Si Co Si Si Co Si Si Co Si Si Co Si Si Co Si Si Co Si Si Co Si Si Co Si Si Co Si Si Co Si Si Co Si Si Co Si Si Co Si Si Co Si Si Co Si Si Co Si Si Co Si Si Co Si Si Co Si Si Co Si Si Co Si Si Co Si Si Co Si Si Co Si Si Co Si B V B B V V B B V B B V B B V V B B V B B V B B V V B B V B B V B B V V B B V B B V B B V V B B V B B V B B V V B B V B B V B B V V B B V B B V B B V V B B V B B V B B V V B B V B B V B B V V B B V B B V B B V V B B V B B V B B V V B B V B B V B B V V B B V B B V B B V V B B V B B V B B V V B B V B", "substrate_atoms": 120, "positions_from_the_learned_potential_A": [[-9.39, -1.08, 6.51], [-9.39, -3.25, 7.13], [-7.51, -2.17, 7.91], [-9.39, -3.25, 9.43], [-7.51, -2.17, 10.2], [-9.39, -1.08, 10.97], [-7.49, -2.2, 12.49], [-9.33, -1.09, 13.22], [-9.38, -3.24, 14.06], [-9.32, -1.08, 15.45], [-9.36, -3.16, 16.39], [-7.46, -2.07, 17.03], [-11.27, 2.17, 6.51], [-11.26, -0.0, 7.13], [-9.39, 1.08, 7.91], [-11.26, 0.0, 9.43], [-9.39, 1.08, 10.2], [-11.26, 2.17, 10.97], [-9.36, 1.11, 12.48], [-11.24, 2.23, 13.25], [-11.25, 0.01, 13.75], [-11.28, 2.31, 15.49], [-11.26, 0.05, 15.92], [-9.54, 1.09, 16.62], [-5.64, -1.08, 6.51], [-5.63, -3.25, 7.13], [-3.76, -2.17, 7.91], [-5.63, -3.25, 9.43], [-3.76, -2.17, 10.2], [-5.63, -1.08, 10.97], [-5.64, 7.57, 12.49], [-5.65, -1.1, 13.29], [-7.5, 6.5, 14.09], [-5.68, -1.08, 15.53], [-5.57, -3.18, 16.5], [-5.39, 7.45, 17.11], [-7.51, 2.17, 6.51], [-7.51, -0.0, 7.13], [-5.63, 1.08, 7.91], [-7.51, 0.0, 9.43], [-5.64, 1.08, 10.2], [-7.51, 2.17, 10.97], [-5.65, 1.07, 12.5], [-7.52, 2.18, 13.34], [-7.5, 0.02, 14.05], [-7.47, 2.24, 15.58], [-7.56, 0.12, 16.49], [-5.56, 0.85, 17.19], [-7.51, -4.33, 6.51], [-9.39, 3.25, 7.13], [-7.51, 4.33, 7.91], [-9.39, 3.25, 9.43], [-7.51, 4.33, 10.2], [-7.51, -4.33, 10.97], [-7.52, 4.34, 12.5], [-9.38, 5.41, 13.36], [-9.38, 3.28, 14.1], [-7.51, -4.3, 15.64], [-9.36, 3.28, 16.62], [-7.5, 4.45, 17.1], [-3.76, 2.17, 6.51], [-3.76, -0.0, 7.13], [-1.88, 1.08, 7.91], [-3.76, 0.0, 9.43], [-1.88, 1.08, 10.2], [-3.76, 2.17, 10.97], [-1.87, 1.06, 12.49], [-3.76, 2.13, 13.31], [-3.75, -0.07, 14.01], [-3.76, 1.96, 15.53], [-3.78, -0.12, 16.35], [-1.91, 0.79, 17.02], [-5.64, 5.42, 6.51], [-5.63, 3.25, 7.13], [-3.76, 4.33, 7.91], [-5.63, 3.25, 9.43], [-3.76, 4.33, 10.2], [-5.63, 5.42, 10.97], [-3.8, 4.3, 12.47], [-5.66, 5.4, 13.3], [-5.63, 3.24, 14.06], [-5.65, 5.44, 15.55], [-5.59, 3.25, 16.51], [-3.52, 4.16, 16.27], [-11.27, -4.33, 6.51], [-0.0, -0.0, 7.13], [-9.39, -5.42, 7.91], [-0.0, 0.0, 9.43], [-9.39, -5.42, 10.2], [-11.26, -4.33, 10.97], [-9.39, -5.36, 12.51], [-11.3, -4.3, 13.35], [-0.01, 0.02, 14.03], [-11.29, -4.29, 15.65], [-13.11, 3.24, 16.33], [-9.42, -5.34, 17.09], [-1.88, 5.42, 6.51], [-1.88, 3.25, 7.13], [-11.26, -2.17, 7.91], [-1.88, 3.25, 9.43], [-11.27, -2.17, 10.2], [-1.88, 5.42, 10.97], [-11.21, -2.19, 12.46], [-1.89, 5.36, 13.16], [-1.92, 3.25, 13.92], [-1.79, 5.49, 15.32], [-1.75, 3.08, 17.09], [-11.23, -1.96, 16.81], [-1.88, -1.08, 6.51], [-3.76, 6.5, 7.13], [-1.88, 7.58, 7.91], [-3.76, 6.5, 9.43], [-1.88, 7.58, 10.2], [-1.88, -1.08, 10.97], [-1.87, 7.61, 12.47], [-3.74, 8.64, 13.28], [-3.76, 6.48, 13.95], [-3.7, 8.56, 15.54], [-3.64, 6.34, 16.29], [-1.77, 7.57, 16.94], [-7.57, 4.85, 28.05], [-5.21, 5.28, 27.83], [-10.51, 1.25, 27.88], [-8.62, -1.95, 27.48], [-6.4, -1.37, 27.33], [-3.73, -1.73, 27.2], [-7.15, 6.36, 27.31], [-9.1, 1.08, 26.93], [-6.82, 1.47, 26.64], [-8.26, -0.42, 26.72], [-5.86, 6.17, 26.0], [-7.29, 4.34, 25.86], [-8.74, 2.48, 25.81], [-6.98, -0.56, 25.43], [-8.49, -2.26, 25.33], [-5.8, -2.6, 25.18], [-5.45, 7.63, 25.08], [-7.43, 2.38, 24.69], [-8.89, 0.54, 24.6], [-6.57, 0.88, 24.5], [-7.89, 5.28, 23.92], [-5.58, 5.6, 23.82], [-10.78, 1.61, 23.73], [-9.01, -1.48, 23.34], [-6.8, -0.98, 23.26], [-4.1, -1.34, 23.07], [-5.63, -3.01, 22.99], [-9.48, 1.49, 22.6], [-7.18, 1.83, 22.51], [-8.62, -0.02, 22.41], [-6.19, 6.56, 21.82], [-7.62, 4.73, 21.73], [-5.33, 5.06, 21.65], [-7.3, -0.2, 21.25], [-8.83, -1.88, 21.17], [-6.13, -2.24, 20.94], [-3.9, -1.74, 20.88], [-7.77, 2.79, 20.49], [-9.21, 0.93, 20.45], [-6.91, 1.27, 20.33], [-8.27, 5.69, 19.66], [-5.91, 6.0, 19.66], [-7.38, 4.21, 19.47], [-9.35, -1.07, 19.16], [-7.1, -0.57, 19.1], [-4.44, -0.96, 18.92], [-6.11, -2.63, 18.66], [-9.78, 1.93, 18.43], [-7.46, 2.19, 18.37], [-8.88, 0.34, 18.32], [-11.33, 2.69, 28.05], [-8.97, 3.11, 27.83], [-3.0, 5.59, 27.88], [-1.11, 2.38, 27.48], [-10.16, -3.54, 27.33], [-7.48, -3.89, 27.2], [-10.91, 4.19, 27.31], [-1.6, 5.42, 26.93], [-10.57, -0.7, 26.64], [-12.01, -2.59, 26.72], [-9.61, 4.0, 26.0], [-11.04, 2.17, 25.86], [-12.5, 0.31, 25.81], [-10.73, -2.73, 25.43], [-0.99, 2.07, 25.33], [-9.56, -4.77, 25.18], [-9.21, 5.46, 25.08], [-11.19, 0.21, 24.69], [-1.38, 4.87, 24.6], [-10.32, -1.29, 24.5], [-11.64, 3.12, 23.92], [-9.33, 3.44, 23.82], [-3.27, 5.94, 23.73], [-1.5, 2.85, 23.34], [-10.55, -3.15, 23.26], [-7.84, -3.5, 23.08], [-9.37, -5.18, 23.02], [-1.97, 5.82, 22.6], [-10.93, -0.34, 22.52], [-1.11, 4.31, 22.41], [-9.93, 4.39, 21.85], [-11.37, 2.55, 21.76], [-9.07, 2.89, 21.63], [-11.05, -2.37, 21.26], [-1.32, 2.45, 21.18], [-9.89, -4.42, 21.03], [-7.65, -3.92, 20.93], [-11.52, 0.61, 20.53], [-1.71, 5.26, 20.45], [-10.66, -0.92, 20.35], [-11.97, 3.47, 19.77], [-9.67, 3.84, 19.65], [-11.11, 2.0, 19.5], [-1.84, 3.25, 19.16], [-10.87, -2.78, 19.1], [-8.3, -3.14, 19.03], [-9.74, -4.78, 18.97], [-2.4, 6.2, 18.33], [-11.22, 0.03, 18.49], [-1.46, 4.74, 18.31], [-3.82, 7.02, 28.05], [-1.46, 7.44, 27.83], [-6.75, 3.42, 27.88], [-4.87, 0.21, 27.48], [-2.65, 0.8, 27.33], [-11.23, -6.06, 27.2], [-3.4, 8.53, 27.31], [-5.35, 3.25, 26.93], [-3.07, 3.64, 26.64], [-4.5, 1.75, 26.72], [-2.11, 8.34, 26.0], [-3.53, 6.5, 25.86], [-4.99, 4.64, 25.81], [-3.23, 1.6, 25.43], [-4.74, -0.09, 25.33], [-2.05, -0.44, 25.18], [-12.96, 3.29, 25.08], [-3.68, 4.54, 24.69], [-5.13, 2.71, 24.6], [-2.82, 3.04, 24.5], [-4.13, 7.45, 23.92], [-1.83, 7.77, 23.82], [-7.02, 3.77, 23.73], [-5.26, 0.69, 23.34], [-3.04, 1.19, 23.26], [-0.34, 0.83, 23.09], [-1.88, -0.85, 23.01], [-5.73, 3.66, 22.6], [-3.43, 3.98, 22.52], [-4.87, 2.14, 22.41], [-2.44, 8.72, 21.85], [-3.87, 6.9, 21.74], [-1.57, 7.22, 21.65], [-3.54, 1.95, 21.25], [-5.08, 0.28, 21.18], [-2.38, -0.06, 21.01], [-0.15, 0.41, 20.95], [-4.01, 4.96, 20.55], [-5.48, 3.1, 20.44], [-3.14, 3.41, 20.36], [-4.46, 7.86, 19.64], [-2.15, 8.18, 19.68], [-3.62, 6.35, 19.53], [-5.55, 1.1, 19.23], [-3.34, 1.55, 19.06], [-0.61, 1.2, 18.98], [-2.19, -0.37, 18.9], [-5.97, 4.04, 18.46], [-3.78, 4.37, 18.53], [-5.13, 2.56, 18.35]], "relaxed_positions_A": [[-9.39, -1.08, 6.51], [-9.39, -3.25, 7.13], [-7.51, -2.17, 7.91], [-9.39, -3.25, 9.43], [-7.51, -2.17, 10.2], [-9.39, -1.08, 10.97], [-7.49, -2.2, 12.5], [-9.34, -1.09, 13.24], [-9.38, -3.25, 14.07], [-9.31, -1.09, 15.47], [-9.37, -3.16, 16.42], [-7.44, -2.07, 17.04], [-11.27, 2.17, 6.51], [-11.26, -0.0, 7.13], [-9.39, 1.08, 7.91], [-11.26, 0.0, 9.43], [-9.39, 1.08, 10.2], [-11.26, 2.17, 10.97], [-9.35, 1.11, 12.49], [-11.24, 2.23, 13.24], [-11.25, 0.02, 13.78], [-11.29, 2.29, 15.49], [-11.27, 0.04, 15.96], [-9.54, 1.08, 16.64], [-5.64, -1.08, 6.51], [-5.63, -3.25, 7.13], [-3.76, -2.17, 7.91], [-5.63, -3.25, 9.43], [-3.76, -2.17, 10.2], [-5.63, -1.08, 10.97], [-5.65, 7.57, 12.5], [-5.66, -1.09, 13.29], [-7.51, 6.49, 14.06], [-5.67, -1.09, 15.54], [-5.61, -3.23, 16.41], [-5.48, 7.41, 17.09], [-7.51, 2.17, 6.51], [-7.51, -0.0, 7.13], [-5.63, 1.08, 7.91], [-7.51, 0.0, 9.43], [-5.64, 1.08, 10.2], [-7.51, 2.17, 10.97], [-5.63, 1.08, 12.51], [-7.51, 2.18, 13.33], [-7.49, 0.02, 14.07], [-7.47, 2.22, 15.58], [-7.56, 0.12, 16.51], [-5.55, 0.84, 17.21], [-7.51, -4.33, 6.51], [-9.39, 3.25, 7.13], [-7.51, 4.33, 7.91], [-9.39, 3.25, 9.43], [-7.51, 4.33, 10.2], [-7.51, -4.33, 10.97], [-7.52, 4.33, 12.5], [-9.38, 5.41, 13.33], [-9.38, 3.28, 14.12], [-7.54, -4.32, 15.63], [-9.36, 3.26, 16.63], [-7.5, 4.43, 17.08], [-3.76, 2.17, 6.51], [-3.76, -0.0, 7.13], [-1.88, 1.08, 7.91], [-3.76, 0.0, 9.43], [-1.88, 1.08, 10.2], [-3.76, 2.17, 10.97], [-1.88, 1.07, 12.49], [-3.75, 2.14, 13.34], [-3.76, -0.07, 14.03], [-3.75, 1.95, 15.57], [-3.77, -0.15, 16.39], [-1.9, 0.81, 17.04], [-5.64, 5.42, 6.51], [-5.63, 3.25, 7.13], [-3.76, 4.33, 7.91], [-5.63, 3.25, 9.43], [-3.76, 4.33, 10.2], [-5.63, 5.42, 10.97], [-3.79, 4.3, 12.47], [-5.65, 5.39, 13.29], [-5.64, 3.24, 14.07], [-5.67, 5.43, 15.55], [-5.58, 3.23, 16.51], [-3.55, 4.18, 16.29], [-11.27, -4.33, 6.51], [-0.0, -0.0, 7.13], [-9.39, -5.42, 7.91], [-0.0, 0.0, 9.43], [-9.39, -5.42, 10.2], [-11.26, -4.33, 10.97], [-9.4, -5.37, 12.5], [-11.28, -4.3, 13.33], [-0.01, 0.02, 14.02], [-11.28, -4.29, 15.64], [-13.12, 3.27, 16.31], [-9.42, -5.34, 17.09], [-1.88, 5.42, 6.51], [-1.88, 3.25, 7.13], [-11.26, -2.17, 7.91], [-1.88, 3.25, 9.43], [-11.27, -2.17, 10.2], [-1.88, 5.42, 10.97], [-11.22, -2.18, 12.46], [-1.89, 5.37, 13.19], [-1.88, 3.24, 13.94], [-1.8, 5.49, 15.35], [-1.77, 3.09, 17.06], [-11.22, -1.97, 16.84], [-1.88, -1.08, 6.51], [-3.76, 6.5, 7.13], [-1.88, 7.58, 7.91], [-3.76, 6.5, 9.43], [-1.88, 7.58, 10.2], [-1.88, -1.08, 10.97], [-1.87, 7.6, 12.48], [-3.75, 8.65, 13.28], [-3.77, 6.49, 13.97], [-3.72, 8.56, 15.55], [-3.66, 6.35, 16.32], [-1.79, 7.6, 16.95], [-7.57, 4.85, 28.1], [-5.21, 5.27, 27.88], [-10.5, 1.25, 27.93], [-8.61, -1.96, 27.53], [-6.4, -1.38, 27.38], [-3.72, -1.74, 27.25], [-7.15, 6.35, 27.36], [-9.1, 1.08, 26.98], [-6.82, 1.46, 26.69], [-8.25, -0.43, 26.77], [-5.85, 6.16, 26.05], [-7.28, 4.33, 25.91], [-8.74, 2.47, 25.86], [-6.98, -0.57, 25.48], [-8.49, -2.27, 25.38], [-5.8, -2.61, 25.23], [-5.45, 7.62, 25.13], [-7.43, 2.37, 24.74], [-8.88, 0.53, 24.65], [-6.57, 0.87, 24.55], [-7.88, 5.28, 23.97], [-5.57, 5.6, 23.87], [-10.77, 1.6, 23.78], [-9.01, -1.49, 23.39], [-6.79, -0.99, 23.31], [-4.09, -1.35, 23.13], [-5.62, -3.01, 23.03], [-9.47, 1.48, 22.64], [-7.16, 1.82, 22.54], [-8.61, -0.02, 22.46], [-6.18, 6.56, 21.86], [-7.63, 4.72, 21.77], [-5.31, 5.06, 21.7], [-7.29, -0.21, 21.29], [-8.82, -1.88, 21.22], [-6.12, -2.24, 20.99], [-3.89, -1.73, 20.93], [-7.77, 2.78, 20.52], [-9.21, 0.92, 20.48], [-6.91, 1.26, 20.37], [-8.26, 5.68, 19.69], [-5.9, 6.01, 19.71], [-7.36, 4.2, 19.52], [-9.34, -1.08, 19.19], [-7.09, -0.58, 19.13], [-4.41, -0.92, 18.98], [-6.06, -2.61, 18.7], [-9.77, 1.92, 18.47], [-7.46, 2.2, 18.39], [-8.88, 0.34, 18.35], [-11.32, 2.68, 28.1], [-8.96, 3.1, 27.88], [-2.99, 5.58, 27.93], [-1.11, 2.37, 27.53], [-10.15, -3.54, 27.38], [-7.48, -3.9, 27.25], [-10.9, 4.18, 27.36], [-1.59, 5.41, 26.98], [-10.57, -0.71, 26.69], [-12.0, -2.59, 26.77], [-9.61, 3.99, 26.05], [-11.03, 2.16, 25.91], [-12.49, 0.3, 25.86], [-10.73, -2.74, 25.48], [-0.98, 2.07, 25.38], [-9.55, -4.78, 25.23], [-9.2, 5.45, 25.13], [-11.18, 0.2, 24.74], [-1.37, 4.86, 24.65], [-10.32, -1.3, 24.55], [-11.64, 3.11, 23.97], [-9.33, 3.43, 23.87], [-3.26, 5.93, 23.78], [-1.5, 2.85, 23.39], [-10.55, -3.16, 23.31], [-7.83, -3.51, 23.13], [-9.37, -5.18, 23.06], [-1.97, 5.81, 22.65], [-10.92, -0.35, 22.56], [-1.11, 4.31, 22.46], [-9.93, 4.39, 21.88], [-11.37, 2.54, 21.8], [-9.06, 2.88, 21.68], [-11.04, -2.38, 21.3], [-1.32, 2.45, 21.22], [-9.88, -4.42, 21.07], [-7.64, -3.92, 20.97], [-11.51, 0.61, 20.57], [-1.69, 5.25, 20.49], [-10.65, -0.93, 20.38], [-11.97, 3.47, 19.79], [-9.66, 3.84, 19.7], [-11.11, 2.0, 19.53], [-1.83, 3.24, 19.18], [-10.86, -2.78, 19.12], [-8.25, -3.14, 19.04], [-9.72, -4.78, 18.98], [-2.38, 6.2, 18.36], [-11.21, 0.03, 18.52], [-1.45, 4.74, 18.34], [-3.82, 7.01, 28.1], [-1.45, 7.43, 27.88], [-6.75, 3.41, 27.93], [-4.86, 0.21, 27.53], [-2.64, 0.79, 27.38], [-11.23, -6.07, 27.25], [-3.39, 8.52, 27.36], [-5.35, 3.24, 26.98], [-3.06, 3.63, 26.69], [-4.5, 1.74, 26.77], [-2.1, 8.33, 26.05], [-3.53, 6.49, 25.91], [-4.98, 4.63, 25.86], [-3.22, 1.59, 25.48], [-4.74, -0.1, 25.38], [-2.05, -0.45, 25.23], [-12.96, 3.28, 25.13], [-3.67, 4.54, 24.74], [-5.13, 2.7, 24.65], [-2.81, 3.03, 24.55], [-4.13, 7.44, 23.97], [-1.82, 7.76, 23.87], [-7.02, 3.76, 23.78], [-5.25, 0.68, 23.39], [-3.04, 1.18, 23.31], [-0.33, 0.82, 23.14], [-1.87, -0.85, 23.06], [-5.73, 3.65, 22.64], [-3.42, 3.98, 22.56], [-4.86, 2.14, 22.46], [-2.43, 8.72, 21.9], [-3.87, 6.89, 21.79], [-1.56, 7.21, 21.69], [-3.53, 1.95, 21.29], [-5.08, 0.28, 21.22], [-2.36, -0.05, 21.07], [-0.14, 0.41, 20.99], [-4.0, 4.96, 20.59], [-5.48, 3.1, 20.48], [-3.13, 3.41, 20.39], [-4.46, 7.86, 19.68], [-2.16, 8.17, 19.73], [-3.61, 6.35, 19.57], [-5.55, 1.1, 19.26], [-3.34, 1.55, 19.12], [-0.61, 1.2, 19.01], [-2.15, -0.38, 18.94], [-5.97, 4.06, 18.48], [-3.77, 4.39, 18.56], [-5.13, 2.56, 18.37]], "largest_force_eV_per_A": 0.025}, "run_times": ["structure search with the learned potential PET-MAD and D3 (270 atoms): 630 s on 16 vCPUs (AMD EPYC).", "r²SCAN+rVV10 relaxation of a slab in our DFT code, 7 runs (120 to 270 atoms): 69 to 626 s each on 16 vCPUs (AMD EPYC).", "r²SCAN+rVV10 single point of a slab in our DFT code, 3 runs (270 atoms): 314 to 377 s each on 60 vCPUs (AMD EPYC).", "r²SCAN+rVV10 single point of a slab in our DFT code, 4 runs (120 to 150 atoms): 92 to 148 s each on 16 vCPUs (AMD EPYC, Intel Xeon)."]}